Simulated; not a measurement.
{"formula": "La3Rh2PdSn3", "space_group": "P-62m", "property": "electric field gradients and quadrupole couplings", "method": {"name": "r²SCAN", "program": "our DFT code", "known_error": "In our tests on 74 crystals, 83 quadrupole couplings of various elements lay typically 10% from the measured ones, and within 25% four times in five, though small ones can be far off."}, "notes": ["The gradients are for atoms at rest. Vzz is the tensor's principal value of largest size. A coupling is the size of eQVzz/h, for the isotope's tabulated quadrupole moment Q (Stone, IAEA, INDC(NDS)-0833, 2021).", "Spin–orbit coupling is left out, which can move the gradients at and beside Sn. In our tests it moved some heavy elements' by next to nothing, and Bi's in Bi₂Se₃ by over half.", "The gradient at Pd is what is left of large parts that cancel. In our repeats of gradients over 0.3 × 10²¹ V/m² that passed our other checks, our DFT code's and VASP's sizes differed by over a quarter at 3 of 36 sites of Pd and 12 of 55 of Pt."], "caution": "Some of these results are doubtful; see the notes after them.", "values": {"sites": {"La": {"Vzz_1e21_V_per_m2": -8.68, "asymmetry": 0.7, "Vzz_axis": "along c", "isotope": "139La", "quadrupole_coupling_size_MHz": 43.2, "highest_NQR_line_MHz": 8.77}, "Rh": {"Vzz_1e21_V_per_m2": 17.2, "asymmetry": 0.0}, "Pd": {"Vzz_1e21_V_per_m2": 0.53, "asymmetry": 0.0, "isotope": "105Pd", "quadrupole_coupling_size_MHz": 8.44, "highest_NQR_line_MHz": 2.53}, "Sn": {"Vzz_1e21_V_per_m2": 11.1, "asymmetry": 0.22}}}, "structure": {"cell": {"a": 7.576, "c": 4.218}, "sites": [["La", "3f", 0.4192, 0, 0], ["Rh", "2d", "1/3", "2/3", 0.5], ["Pd", "1a", 0, 0, 0], ["Sn", "3g", 0.751, 0, 0.5]], "relaxed_in": "r²SCAN", "starting_structure": "a calculated one from the Open Quantum Materials Database"}, "ground_state": {"method": "r²SCAN", "program": "our DFT code", "energy_above_hull_meV_per_atom": 20, "magnetic_order": "none"}, "notes_on_the_results": {"notes": ["At Rh, Pd and Sn, a coarser mesh of k-points may change the gradient by up to a quarter, or by 0.04 × 10²¹ V/m² where it is small."]}, "run_times": {"this_property": ["Our DFT code, r²SCAN single point with electric field gradients (9 atoms, 2,299 k-points): 22 s on 16 vCPUs (AMD EPYC).", "Our DFT code, r²SCAN single point with electric field gradients (9 atoms, 1,215 k-points): 61 s on 4 vCPUs (AMD EPYC).", "Together these used 9.9 vCPU-minutes."]}}